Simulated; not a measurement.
{"fragment": "cyclo[C(CH2)CCHCHCH]", "formula": "C6H5", "face": "D0₂₃-ZrAl₃(110)", "about": "Part of a network of reactions for the thermal atomic layer deposition of ZrAl3 on itself. The slab was cut from the crystal at rev-vdW-DF2's lattice (a = 4.007, c = 17.296 Å), and is 8.6 Å thick, with its lowest 57% of atoms held and Al outermost. In rev-vdW-DF2 it had the lowest surface energy of 26 endings of 5 low-index faces that aren't polar, each in its smallest cell, at chemical potentials midway between those of the film's equilibria with its two neighbouring solids. In rev-vdW-DF2's tests of this slab with Cl, CO and an adatom, a finer k-mesh than the energies' moved an energy of adsorption by up to 0.03 eV (1.9%), a wider cell (where the site was the same) by 0.01 eV (0.7%), and more held layers by 0.05 eV (3.6%), where the percentages are of those energies' mean size. The film is taken to be this form of the crystal, though it may grow in another, or be amorphous.", "method": "Plane-wave PAW DFT. rev-vdW-DF2 made the structures and vibrations, from starts that learned potentials proposed, and r²SCAN+rVV10, optB88-vdW and RPBE are single points on those structures. optB88-vdW is close kin to rev-vdW-DF2, so their agreement shows little, and RPBE has no dispersion, so it binds large fragments too weakly. A star marks what is adsorbed. Each fragment is alone in its cell on a clean face, where a film that grows is crowded and rough. Energies are electronic, with no zero-point energy unless they say so. The slab is Al66Zr18, with its lowest 48 atoms held, in a cell of 1.47 nm² by 25 Å, with a dipole correction. Its k-mesh is 2×2 shifted for structures and 3×3 shifted for energies, which are extrapolated from a Gaussian smearing of 0.2 eV. Each energy had a search for lower electronic states. rev-vdW-DF2's also tested for a magnet, and the other methods have spin only where it found one. Free molecules and solids were relaxed in rev-vdW-DF2 too, in cells and meshes of their own, and each method has one cutoff for them and the slab. Atoms count as bonded within 1.22 times the sum of their covalent radii plus 0.1 Å, and hollows of different stacking aren't told apart. Wavenumbers are with the slab held still, so by the reduced mass the stretch of a bond to one of its atoms is too low, by up to about half where that atom is much the lighter.", "search": "The learned potential PET-MAD relaxed 112 starts, which were made by docking it at random sites. It then tried 96 changes to the lowest. Another learned potential relaxed 144 more starts. DFT relaxed 5 of the proposed structures.", "known_errors": ["Against 9 binding energies of H, O and small molecules on Ru, Rh and Ir, derived from measurements, the mean absolute error was 0.33 eV (29% of the mean size) in rev-vdW-DF2, 0.49 (43%) in r²SCAN+rVV10, 0.33 (29%) in optB88-vdW and 0.29 (25%) in RPBE. In rev-vdW-DF2, all of them were too strong. RPBE's error is mostly that of NH₃ and two alkanes, which it binds too weakly or not at all. In rev-vdW-DF2, 7 differences between them of over 0.2 eV (0.61 on average) were 25% off, and 100% had the right sign. So rev-vdW-DF2 missed our pass mark (0.2 eV and 25%, with differences under 50% off and 85% right in sign). Trends between faces are barely tested. No measured case had a halogen, a precursor or a large ligand, or was on Mo or a compound.", "A random 75 early fragments were searched again, about three times as hard and from another seed. In rev-vdW-DF2 that found a state over 0.1 eV lower (3% of a mean formation energy) in 6 of them, by at most 0.8 eV. The larger ones among them had had about 50 to 65 starts on PET-MAD, where later ones have 112."], "formation_energy_eV": {"reaction": "6 CH4(g) → cyclo[C(CH2)CCHCHCH]* + 9.5 H2(g)", "rev-vdW-DF2": 6.5, "r²SCAN+rVV10": 7.44, "optB88-vdW": 6.39, "RPBE": 8.19, "range": "1.80 eV, 25% of their mean size (1.05 eV without RPBE)", "signs": "agree"}, "in_rev-vdW-DF2": {"bonded": "C to 1 Al (×2); C to 1 Al and 1 Zr", "bonds_to_the_slab_Å": {"C1–Al(s)": [2.02], "C5–Al(s)": [1.98], "C5–Zr(s)": [2.88], "C6–Al(s)": [2.05]}, "own_bonds_Å": {"C1–C4": 1.49, "C4–C5": 1.44, "C5–C6": 1.49, "C6–C8": 1.44, "C4–C10": 1.44, "C8–C10": 1.38}, "bader_charge_e": -2.09, "bader_charges_e": {"C1": -0.6, "C4": -0.07, "C5": -0.87, "C6": -0.52, "C8": -0.05, "C10": -0.07}, "work_function_eV": {"clean": 4.21, "with_it": 4.2}, "d_band_centre_of_the_bonded_atoms_when_clean_eV": 1.24, "largest_move_of_a_slab_atom_Å": 0.28, "poses_and_their_eV_above_it_on_the_structures_mesh": [["C to 1 Al (×2); C to 1 Al and 1 Zr", 0.0], ["C to 1 Al (×2); C to 1 Al and 1 Zr", 0.04], ["C to 1 Al (×2); C to 1 Al and 1 Zr", 0.06], ["C to 1 Al (×2); C to 2 Al", 0.15], ["C to 1 Al (×3); C to 1 Al and 1 Zr (×2)", 0.23]], "structure_Å": "C1 0.00 0.00 1.83; H2 1.04 0.36 1.94; H3 -0.58 0.36 2.70; C4 -0.04 -1.49 1.77; C5 0.87 -2.37 1.11; C6 0.57 -3.73 1.65; H7 1.38 -4.44 1.85; C8 -0.53 -3.59 2.56; H9 -0.95 -4.40 3.16; C10 -0.91 -2.27 2.60; H11 -1.70 -1.85 3.23; Al(s) -0.76 0.78 0.13; Zr(s) -0.31 -1.74 -1.45; Al(s) 2.40 -2.10 -0.13; Al(s) 0.09 -4.46 -0.21"}, "run_times": ["a search for a fragment's poses with the learned potential PET-MAD (95 atoms): 789 s on 16 vCPUs (AMD EPYC).", "relaxations with a learned potential, and not DFT (95 atoms): 17 s on one shared H100.", "rev-vdW-DF2 relaxation of a slab, 6 runs (84 to 95 atoms): 34 to 189 s each on 16 vCPUs (AMD EPYC, Intel Xeon).", "rev-vdW-DF2 single point on a slab, with a search for lower electronic states, 3 runs (84 to 95 atoms): 63 to 626 s each on 16 vCPUs (AMD EPYC, Intel Xeon).", "r²SCAN+rVV10 single point on a slab, with a search for lower electronic states, 2 runs (84 to 95 atoms): 99 to 317 s each on 16 vCPUs (AMD EPYC, Intel Xeon).", "optB88-vdW single point on a slab, with a search for lower electronic states, 2 runs (84 to 95 atoms): 56 to 78 s each on 16 vCPUs (AMD EPYC, Intel Xeon).", "RPBE single point on a slab, with a search for lower electronic states, 2 runs (84 to 95 atoms): 31 to 93 s each on 16 vCPUs (AMD EPYC, Intel Xeon).", "rev-vdW-DF2 force constants of an adsorbate by finite differences in the DFT code, 2 runs (95 atoms): 327 to 455 s each on 16 vCPUs (AMD EPYC)."]}